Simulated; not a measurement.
{"material": "ZrCu2Cd", "space_group": "Fm-3m (225)", "method": "Plane-wave PAW DFT in our DFT code, on a perfect, fully ordered crystal, which may really be disordered, or stable only at another pressure or temperature. The main method, r²SCAN, relaxed it at 0 K within its space group, and searched its primitive cell for a lower electronic or magnetic state. Its Fermi surface is in r²SCAN, PBEsol, LAK (the meta-GGA of Lebeda, Aschebrock and Kümmel), HSE06 and r²SCAN with spin–orbit coupling, all from that structure and any moments, with no further search. Spin–orbit coupling is left out unless it's named. The interpolated bands were cut into sheets at a row of energies, for a thermal mean at 295 K, and Chambers's formula was summed over the electrons' semiclassical orbits on them, without magnetic breakdown. Except in any section on phonons, the scattering isn't calculated. Every state is assumed to have either the same mean free path λ or the same relaxation time, whose size then cancels from the weak-field Hall coefficient.", "definitions": "The Hall tensor R is that of E = (R B) × J, and is negative for electrons. Its mean is a third of its trace. The Hall density is 1/|eR|, from that mean, and counts the carriers only for a single round pocket. ρλ is the resistivity times an equal path, and its mean is that of the mean conductivity. The Hall mobility is the size of the mean R over the mean resistivity, so in an anisotropic metal it mixes directions. It's left out where the anisotropy is extreme, or puts it above the mobility for every choice of axes. The ballistic conductance is per area of the named plane. x lies along a, y in the plane of a and b, and z at right angles to both.", "tests": "Our tests, as shares of a Hall tensor's largest component (or of 0.5e-10 m³/C, if that is more), for assumed scattering: in the main method, finer meshes and sheets moved about 4,000 metals' tensors at 0 K by a median 0.3%, about one in 100 by over 10%, and the worst by 56%. Our own sum over the triangles stands in for the orbits where the usual sheets failed, where ρλ differs over tenfold between directions, or where the tensors at 0 and 295 K lie very far apart. In PBEsol, VASP with BoltzTraP2 repeated 131 cells of up to 8 atoms within a median 2.5% for equal paths and 5% for equal times, though a tenth were over about 20% off, and the worst 73%. The finer settings moved the mean transverse magnetoresistance at 100 T nm by a median 0.3% of itself and up to 20%, where it's over 0.001%. HSE06's k-mesh is twice as coarse as the others', and neither it nor the phonons' meshes were tested.", "lab_check": "Our Hall coefficients missed their lab check, which was fixed beforehand for equal paths. In 15 nonmagnetic compounds at room temperature, two of them silicides and none an aluminide, the main method's differed from the measured ones by a median 59%, with one sign wrong, and 5 of 14 elements' signs were wrong too. For equal times the compounds' differed by 57%, with no sign wrong. With the phonons' own scattering they differed by 39%, with no sign wrong, in the 14 that gave a value. Most of the measurements are of films or were read off figures, and three doubtful ones were left out. Other studies of three of our worst misses, which we looked for only afterwards, differ from those used by up to tenfold and lie nearer to ours, so these figures may overstate our errors up to twofold.", "series": ["Crystals in Fm-3m with 2 Cu, 1 Zr and 1 X in the primitive cell: Hall coefficients"], "with_the_phonons'_scattering": {"method": "The linearised Boltzmann equation was solved at 295 K, at each functional's own 0 K lattice and without spin–orbit coupling, with harmonic phonons and their couplings from density-functional perturbation theory. It leaves out thermal expansion, anharmonicity, defects and all other scattering. The mean free path is ρλ over the resistivity, averaged over three axes.", "by_method": {"r²SCAN": {"Hall_coefficient_1e-10_m3_C": 1.72, "resistivity_uohm_cm": 16.2, "mean_free_path_nm": 9.75, "Hall_mobility_cm2_V_s": 11.0, "cell_lengths_A": [6.352, 6.352, 6.352]}, "PBEsol": {"Hall_coefficient_1e-10_m3_C": 1.77, "resistivity_uohm_cm": 16.2, "mean_free_path_nm": 9.7, "Hall_mobility_cm2_V_s": 11.0, "cell_lengths_A": [6.304, 6.304, 6.304]}, "RPBE": {"Hall_coefficient_1e-10_m3_C": 1.93, "resistivity_uohm_cm": 18.2, "mean_free_path_nm": 8.95, "Hall_mobility_cm2_V_s": 11.0, "cell_lengths_A": [6.475, 6.475, 6.475]}}, "the_resistivity's_lab_check": "This method missed its lab check. At room temperature the main method differed from the measured phonon-limited resistivities of 10 compounds by a factor of 1.6 on average (7 too low). Studies of one compound can differ by 70%. It differed from 16 less certain values, most of which include defects' resistance, by a factor of 1.9 on average (15 too low)."}, "Hall_coefficient_at_295_K_for_assumed_scattering_1e-10_m3_C": {"r²SCAN": {"equal_mean_free_paths": 3.74, "equal_relaxation_times": 0.975}, "PBEsol": {"equal_mean_free_paths": 3.69, "equal_relaxation_times": 1.03}, "LAK": {"equal_mean_free_paths": 3.88, "equal_relaxation_times": 0.933}, "HSE06": {"equal_mean_free_paths": 4.15, "equal_relaxation_times": 1.18}, "r²SCAN with spin–orbit coupling": {"equal_mean_free_paths": 3.76, "equal_relaxation_times": 1.01}}, "its_mean_for_equal_paths": {"sign": "All 5 methods with a value have it positive, though they share that assumption.", "range_across_methods_1e-10_m3_C": 0.46, "as_percent_of_their_mean_size": 12.0}, "from_that_mean": {"r²SCAN": {"sign": "as of holes", "Hall_density_1e22_per_cm3": 1.67, "Hall_density_per_atom": 0.267, "Hall_mobility_for_each_nm_of_path_cm2_V_s": 2.36}, "PBEsol": {"sign": "as of holes", "Hall_density_1e22_per_cm3": 1.69, "Hall_density_per_atom": 0.271, "Hall_mobility_for_each_nm_of_path_cm2_V_s": 2.33}, "LAK": {"sign": "as of holes", "Hall_density_1e22_per_cm3": 1.61, "Hall_density_per_atom": 0.258, "Hall_mobility_for_each_nm_of_path_cm2_V_s": 2.4}, "HSE06": {"sign": "as of holes", "Hall_density_1e22_per_cm3": 1.51, "Hall_density_per_atom": 0.241, "Hall_mobility_for_each_nm_of_path_cm2_V_s": 2.38}, "r²SCAN with spin–orbit coupling": {"sign": "as of holes", "Hall_density_1e22_per_cm3": 1.66, "Hall_density_per_atom": 0.266, "Hall_mobility_for_each_nm_of_path_cm2_V_s": 2.37}}, "by_band_in_r²SCAN_for_equal_paths": {"about": "The bands near the Fermi level, upwards in energy, but for those with next to no part. Two that a screw axis sticks together on a face of the zone count as one.", "bands": [{"percent_of_the_conductivity": 56.2, "part_of_the_mean_Hall_coefficient_1e-10_m3_C": 7.28}, {"percent_of_the_conductivity": 43.8, "part_of_the_mean_Hall_coefficient_1e-10_m3_C": -3.54}]}, "magnetoresistance": {"about": "The rise of the resistivity in a field, in % and to no finer than 0.001, for equal paths. It depends only on the field times the path. A mean is over fields and currents along x, y and z. These values have no lab check.", "transverse_mean": {"r²SCAN": {"100 T nm": 0.95, "1000 T nm": 48.0}, "PBEsol": {"100 T nm": 1.0, "1000 T nm": 49.0}, "LAK": {"100 T nm": 0.91, "1000 T nm": 48.0}, "HSE06": {"100 T nm": 1.1, "1000 T nm": 53.0}, "r²SCAN with spin–orbit coupling": {"100 T nm": 0.92, "1000 T nm": 48.0}}, "longitudinal_mean": {"r²SCAN": {"100 T nm": 0.23, "1000 T nm": 4.9}, "PBEsol": {"100 T nm": 0.26, "1000 T nm": 5.7}, "LAK": {"100 T nm": 0.22, "1000 T nm": 4.2}, "HSE06": {"100 T nm": 0.22, "1000 T nm": 4.3}, "r²SCAN with spin–orbit coupling": {"100 T nm": 0.21, "1000 T nm": 4.8}}}, "Fermi_surface": {"r²SCAN": {"rho_lambda_1e-16_ohm_m2": 15.8, "mean_speed_1e5_m_s": 6.05, "ballistic_conductance_1e15_S_m2": {"(001)": 0.45, "(110)": 0.473, "(111)": 0.491}}, "PBEsol": {"rho_lambda_1e-16_ohm_m2": 15.9, "mean_speed_1e5_m_s": 5.71, "ballistic_conductance_1e15_S_m2": {"(001)": 0.452, "(110)": 0.473, "(111)": 0.489}}, "LAK": {"rho_lambda_1e-16_ohm_m2": 16.1, "mean_speed_1e5_m_s": 6.07, "ballistic_conductance_1e15_S_m2": {"(001)": 0.44, "(110)": 0.464, "(111)": 0.483}}, "HSE06": {"rho_lambda_1e-16_ohm_m2": 17.5, "mean_speed_1e5_m_s": 6.84, "ballistic_conductance_1e15_S_m2": {"(001)": 0.407, "(110)": 0.43, "(111)": 0.444}}, "r²SCAN with spin–orbit coupling": {"rho_lambda_1e-16_ohm_m2": 15.9, "mean_speed_1e5_m_s": 6.03, "ballistic_conductance_1e15_S_m2": {"(001)": 0.449, "(110)": 0.472, "(111)": 0.49}}}, "at_0_K": {"Hall_coefficient_1e-10_m3_C": {"r²SCAN": {"equal_mean_free_paths": 3.79, "equal_relaxation_times": 1.02}}, "largest_change_of_a_component_with_finer_meshes_and_sheets_in_r²SCAN": {"equal_mean_free_paths": {"1e-10_m3_C": 0.002, "percent_of_the_largest_component": 0.1}, "equal_relaxation_times": {"1e-10_m3_C": 0.002, "percent_of_the_largest_component": 0.2}}}, "copper_calculated_likewise": {"Hall_coefficient_at_295_K_1e-10_m3_C": {"with_the_phonons'_scattering": {"r²SCAN": -0.399, "PBEsol": -0.389, "RPBE": -0.477}, "equal_mean_free_paths": {"r²SCAN": -0.357, "PBEsol": -0.358, "LAK": -0.35, "HSE06": -0.375}, "equal_relaxation_times": {"r²SCAN": -0.452, "PBEsol": -0.453, "LAK": -0.444, "HSE06": -0.472}}, "transverse_magnetoresistance_at_100_T_nm_percent": {"r²SCAN": 0.027, "PBEsol": 0.027, "LAK": 0.027, "HSE06": 0.028}}, "structure_in_r²SCAN": {"conventional_cell": {"lengths_A": [6.3518, 6.3518, 6.3518], "angles_deg": [90.0, 90.0, 90.0]}, "primitive_vectors_A": [[0.0, 3.1759, 3.1759], [3.1759, 0.0, 3.1759], [3.1759, 3.1759, 0.0]], "fractional_sites": [["Zr", 0.0, 0.0, 0.0], ["Cu", 0.25, 0.25, 0.25], ["Cu", 0.75, 0.75, 0.75], ["Cd", 0.5, 0.5, 0.5]]}, "run_times": ["r²SCAN relaxation of the crystal, with a search for lower electronic states, in our DFT code (4 atoms): 18 s on 32 vCPUs (AMD EPYC).", "r²SCAN Fermi sheets at 295 K, with their orbits in a magnetic field, in our DFT code (4 atoms): 248 s on 16 vCPUs (Intel Xeon).", "r²SCAN Fermi sheets at 0 K, with their orbits in a magnetic field, in our DFT code, 2 runs (4 atoms): 37 to 55 s each on 16 vCPUs (Intel Xeon).", "PBEsol Fermi sheets at 295 K, with their orbits in a magnetic field, in our DFT code (4 atoms): 104 s on 16 vCPUs (Intel Xeon).", "LAK Fermi sheets at 295 K, with their orbits in a magnetic field, in our DFT code (4 atoms): 78 s on 16 vCPUs (AMD EPYC).", "HSE06 Fermi sheets at 295 K, with their orbits in a magnetic field, in our DFT code (4 atoms): 146 s on 16 vCPUs (Intel Xeon).", "r²SCAN with spin–orbit coupling Fermi sheets at 295 K, with their orbits in a magnetic field, in our DFT code (4 atoms): 107 s on 16 vCPUs (AMD EPYC 9755).", "r²SCAN phonons and their Hall coefficient, in our DFT code (4 atoms): 716 s on 32 vCPUs (Intel Xeon).", "PBEsol relaxation of the crystal, with a search for lower electronic states, in our DFT code (4 atoms): 23 s on 32 vCPUs (Intel Xeon).", "PBEsol phonons and their Hall coefficient, in our DFT code (4 atoms): 933 s on 32 vCPUs (Intel Xeon).", "RPBE relaxation of the crystal, with a search for lower electronic states, in our DFT code (4 atoms): 40 s on 32 vCPUs (Intel Xeon).", "RPBE phonons and their Hall coefficient, in our DFT code (4 atoms): 437 s on 32 vCPUs (AMD EPYC)."]}